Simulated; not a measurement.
{"formula": "BaAl2O4", "space_group": "P6_3", "property": "band gap", "method": {"name": "HSE06, without phonons or spin–orbit coupling, but for the values that name the coupling", "program": "dft"}, "structure": {"cell": {"a": 10.458, "c": 8.789}, "sites": [["Ba", "2a", 0, 0, 0], ["Ba", "6c", 0.0077, 0.5009, 0.0121], ["Al", "2b", "1/3", "2/3", 0.2018], ["Al", "2b", "1/3", "2/3", 0.8009], ["Al", "6c", 0.1539, 0.3281, 0.7048], ["Al", "6c", 0.1552, 0.3311, 0.3181], ["O", "2b", "1/3", "2/3", 1.0013], ["O", "6c", -0.0031, 0.8197, 0.7342], ["O", "6c", -0.0004, 0.3136, 0.8006], ["O", "6c", 0.1112, 0.3212, 0.5114], ["O", "6c", 0.1818, 0.6846, 0.7439], ["O", "6c", 0.1792, 0.5009, 0.2565]], "relaxed_in": "r²SCAN", "starting_structure": "a measured one from the Crystallography Open Database"}, "values": {"band_gap_eV": 5.8, "gap_type": "indirect", "valence_top_at": "K", "conduction_bottom_at": "Γ", "least_direct_gap_eV": 5.85, "least_direct_gap_at": "Γ", "band_gap_with_spin_orbit_eV": 5.8}, "measured": ["The measured optical gap is about 6.5 eV, at 10 K, by ultraviolet excitation spectroscopy, on a powder, taken here to be of the form with space group P6_3 (Rodrigues et al., Journal of Solid State Chemistry, 2010).", "A measured optical gap includes the effect of vibrations, which usually narrow it, by as much as 1 eV in the widest gaps. The exciton's binding lowers it too, and only some calculations include that. It can lie above a calculated one where the gap is indirect or forbidden, or where it is read from a Tauc plot, which depends on the kind of transition that is assumed."], "ground_state": {"method": "r²SCAN", "program": "dft", "energy_above_hull_meV_per_atom": 0, "band_gap_eV": 4.76, "magnetic_order": "none"}, "notes_on_the_results": {"notes": ["Spin–orbit coupling doesn't change the gap in r²SCAN on this structure, and so is taken not to change HSE06's."], "on_the_method": {"known_error": "In our tests on crystals other than halides to which it gave 4 to 6 eV, HSE06 missed 14 measured band gaps by 0.4 eV on average, nearly always too narrow, and 28 edges of absorption by as much, either way."}}, "run_times": {"this_property": ["HSE06 single point with band energies (56 atoms, 12 k-points, bands at 1 k-point): 42 s on 32 vCPUs (AMD EPYC).", "r²SCAN+SOC single point with band energies (56 atoms, 3×3×3 k-mesh, with a search for the band edges over many further k-points): 3.4 min on 16 vCPUs (AMD EPYC).", "Together these used 77 vCPU-minutes.", "Of these, the runs added for a study of the band edges with spin–orbit coupling (methods run: r²SCAN+SOC) used 54 vCPU-minutes.", "A calculation may also rest on runs that weren't added for it."]}}